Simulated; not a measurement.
{"formula": "Ti8CN4", "space_group": "P-4m2", "property": "electric field gradients and quadrupole couplings", "method": {"name": "r²SCAN", "program": "dft", "known_error": "In our tests on 74 crystals, 83 quadrupole couplings of various elements lay typically 10% from the measured ones, and within 25% four times in five, though small ones can be far off."}, "notes": ["The gradients are for atoms at rest. Vzz is the tensor's principal value of largest size. A coupling is the size of eQVzz/h, for the isotope's tabulated quadrupole moment Q (Stone, IAEA, INDC(NDS)-0833, 2021). A site's number counts its element's sites in the structure's order."], "caution": "Some of these results are doubtful; see the notes after them.", "values": {"sites": {"Ti1": {"Vzz_1e21_V_per_m2": 6.34, "asymmetry": 0.04, "isotope": "49Ti", "quadrupole_coupling_size_MHz": 37.9, "highest_NQR_line_MHz": 8.11}, "Ti2": {"Vzz_1e21_V_per_m2": 5.13, "asymmetry": 0.58, "isotope": "49Ti", "quadrupole_coupling_size_MHz": 30.6, "highest_NQR_line_MHz": 6.33}, "Ti3": {"Vzz_1e21_V_per_m2": -3.47, "asymmetry": 0.07, "isotope": "49Ti", "quadrupole_coupling_size_MHz": 20.7, "highest_NQR_line_MHz": 4.43}, "Ti4": {"Vzz_1e21_V_per_m2": 4.78, "asymmetry": 0.64, "isotope": "49Ti", "quadrupole_coupling_size_MHz": 28.5, "highest_NQR_line_MHz": 5.86}, "C": {"Vzz_1e21_V_per_m2": 0.76, "asymmetry": 0.0}, "N1": {"Vzz_1e21_V_per_m2": -0.18, "asymmetry": 0.0, "Vzz_axis": "along c (towards a neighbouring Ti)", "isotope": "14N", "quadrupole_coupling_size_MHz": 0.087, "highest_NQR_line_MHz": 0.065}, "N2": {"Vzz_1e21_V_per_m2": 0.42, "asymmetry": 0.0, "Vzz_axis": "along c (towards a neighbouring Ti)", "isotope": "14N", "quadrupole_coupling_size_MHz": 0.206, "highest_NQR_line_MHz": 0.155}, "N3": {"Vzz_1e21_V_per_m2": -0.56, "asymmetry": 0.37, "Vzz_axis": "along c (towards a neighbouring Ti)", "isotope": "14N", "quadrupole_coupling_size_MHz": 0.275, "highest_NQR_line_MHz": 0.231}}}, "structure": {"cell": {"a": 4.198, "c": 8.62}, "sites": [["Ti", "2e", 0, 0, 0.2569], ["Ti", "2f", 0.5, 0.5, 0.24], ["Ti", "2g", 0, 0.5, 0.0172], ["Ti", "2g", 0, 0.5, 0.4849], ["C", "1a", 0, 0, 0], ["N", "1b", 0.5, 0.5, 0], ["N", "1d", 0, 0, 0.5], ["N", "2g", 0, 0.5, 0.2493]], "relaxed_in": "r²SCAN", "starting_structure": "a calculated one, made by putting other elements into a structure from the Materials Project or the Crystallography Open Database and relaxing it with the learned potential PET-OMat"}, "ground_state": {"method": "r²SCAN", "program": "dft", "energy_above_hull_meV_per_atom": 55, "magnetic_order": "none"}, "notes_on_the_results": {"notes": ["By Löwdin's projections, N1's p orbital along the axis of Vzz holds 1.42 electrons, and the two across it 1.42 each on average; N2's p orbital along the axis of Vzz holds 1.42 electrons, and the two across it 1.44 each on average; N3's p orbital along the axis of Vzz holds 1.42 electrons, and the two across it 1.43 each on average. These counts move charge from anions to cations, so they compare only between sites with like neighbours, and to about 0.03 electron. In our tests an imbalance of under 0.2 electron followed the gradient poorly.", "At Ti1, Ti2, Ti3, Ti4 and C, a coarser mesh of k-points may change the gradient by up to a quarter, or by 0.04 × 10²¹ V/m² where it is small.", "The remaining notes are on the crystal's structure and ground state.", "Another structure of this formula, one from Alexandria in space group R-3m, lies 24 meV per atom below the crystal."]}, "run_times": {"this_property": ["r²SCAN single point with electric field gradients (13 atoms, 1,210 k-points): 14 s on 16 vCPUs (AMD EPYC).", "r²SCAN single point with electric field gradients (13 atoms, 576 k-points): 24 s on 4 vCPUs (AMD EPYC).", "r²SCAN single point (13 atoms, 576 k-points): 32 s on 4 vCPUs (AMD EPYC).", "Together these used 7.5 vCPU-minutes."]}}